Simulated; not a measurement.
{"material": "amorphous Ga₂₂Te₅₃S₂₅", "nominal_atomic_percent": {"Ga": 22.0, "S": 25.0, "Te": 53.0}, "how_its_cells_were_made": "A learned potential (a NEP) cooled 6 melts of about 100 atoms (starting temperature 1200 K) at 0.7 K/ps, under 0.3 GPa, and another, PET-MAD, annealed them. VASP, in r²SCAN+rVV10 without spin, then relaxed each glass's atoms and volume at 0 K. The melts were cooled under a load, which was chosen to bring six trial glasses near their measured densities. So fast a quench leaves more disorder than a real glass has, and the composition may really crystallise or unmix.", "caution": "Some of these results are doubtful; see the notes after them.", "cells": 6, "density": {"method": "The volume that VASP's r²SCAN+rVV10 gave after the learned potential's quench.", "known_error": "It was about 4% under the measured density in 32 chalcogenide glasses and films.", "g_per_cm3": 4.89}, "thermal_conductivity": {"method": "Calculated by the harmonic theory of Allen and Feldman, in r²SCAN+rVV10 without spin, by our plane-wave PAW DFT code. That relaxed each cell's atoms again at its volume, to 0.003 eV/Å, and found its force constants by perturbation theory, at 420 eV and Γ. They were interpolated to 4×4×4 wavevectors. The long-ranged forces of the Born charges are left out in every cell, where the filled and empty levels at that k-point, which may be a defect's, lie within 0.5 eV, and the levels there are smeared by 0.05 eV. A mode's diffusivity sums its couplings to the others by the heat flux, and we gave that sum's delta function a Gaussian's standard deviation of 0.38 to 0.39 meV, which is four spacings of the lower half of the modes. The modes have Bose–Einstein statistics, and the structure is frozen at every temperature. Anharmonicity, the long free paths of sound waves, any electrons' heat and a film's interfaces are left out.", "known_error": "It usually reads low, and it failed its check on changes. For about 35 chalcogenide glasses and films at room temperature, it gave a median of about 0.75 of the measured value, and 0.6 to 1.15 for eight in ten. Most bulk selenides read about 0.7, as did Ge₂Sb₂Te₅, the best-measured film, while one laboratory's films and two Te-rich glasses mostly read high. It followed the changes among bulk Ge–Ga–Se glasses, but among like tellurides it did worse than assuming none. Other temperatures are unchecked, and many such glasses soften or crystallise below 600 K.", "numerical_tests": "In tests on about ten chalcogenide cells, another k-point moved the value at 300 K by up to 4%, and the recommended 500 eV by about 1% at most. Leaving out the Born charges' forces lowered it by 2 to 6%. VASP's force constants, with our own sum, gave 7% more in one cell. Twice the atoms moved GeSe₂'s by −1 ± 3%.", "at_300_k_w_per_m_k": 0.138, "its_standard_error_over_the_cells": 0.003, "by_cell_at_300_k_w_per_m_k": {"1": 0.135, "2": 0.133, "3": 0.143, "4": 0.146, "5": 0.131, "6": 0.141}, "thermal_diffusivity_at_300_k_mm2_per_s": 0.109, "by_temperature_w_per_m_k": {"100 K": 0.126, "150 K": 0.133, "200 K": 0.136, "250 K": 0.137, "300 K": 0.138, "400 K": 0.139, "500 K": 0.14, "600 K": 0.14}}, "minimum_thermal_conductivity": {"method": "Cahill and Pohl's formula, for comparison, with the speeds of sound from Voigt's averages of VASP's r²SCAN+rVV10 elastic constants. For those a learned potential proposed how the ions follow a strain.", "known_error": "It reads high. For about 35 chalcogenides, the value at 300 K was a median 1.3 times the measured one, and 1.1 to 2.1 for eight in ten. Such cells' Young's moduli average about 14% under the measured ones, so the speeds are probably a little low.", "longitudinal_and_transverse_speeds_km_per_s": [2.54, 1.41], "at_300_k_w_per_m_k": 0.3, "at_high_temperature_w_per_m_k": 0.3}, "thermodynamics": {"method": "Our harmonic sums over the same r²SCAN+rVV10 modes of our DFT code, at constant volume.", "known_error": "They weren't checked against measurements. They leave out anharmonicity, expansion, the glass transition and the configurational entropy.", "heat_capacity_j_per_g_k": {"100 K": 0.191, "150 K": 0.225, "200 K": 0.243, "250 K": 0.253, "300 K": 0.259, "400 K": 0.265, "500 K": 0.268, "600 K": 0.27}, "vibrational_entropy_at_300_k_j_per_k_and_mole_of_atoms": 41.7, "zero_point_energy_mev_per_atom": 27.2}, "vibrations": {"method": "Our sums over the same harmonic r²SCAN+rVV10 modes and Allen–Feldman diffusivities of our DFT code, with the cells pooled. A participation ratio is 1 where all atoms share a mode's energy equally.", "known_error": "They weren't checked against measurements. In four cells of various glasses, VASP's wavenumbers agreed within about 5 cm⁻¹ (root mean square). So small a cell describes the lowest band poorly, and overstates a localised mode's participation ratio.", "columns": ["per cent of the modes", "their mean diffusivity in mm²/s", "per cent of the conductivity at 300 K", "their mean participation ratio at Γ"], "by_wavenumber_per_cm": {"0 to 50": [17.3, 0.275, 46.0, 0.32], "50 to 100": [27.5, 0.142, 37.3, 0.37], "100 to 150": [16.0, 0.064, 9.6, 0.23], "150 to 200": [15.1, 0.028, 3.9, 0.14], "200 to 250": [4.9, 0.009, 0.4, 0.07], "250 to 300": [4.5, 0.011, 0.4, 0.06], "300 to 350": [8.0, 0.025, 1.6, 0.1], "350 to 400": [6.2, 0.015, 0.7, 0.07], "400 to 450": [0.6, 0.003, 0.0, 0.03]}}, "notes_on_the_results": {"caution": ["Some or all of this glass's cells have partly unmixed, into domains about as wide as a cell. So the values can depend on the cell's size, and needn't be a uniform glass's. "]}, "run_times": ["r²SCAN+rVV10 relaxation, perturbation theory and Allen–Feldman sums in our DFT code, 6 runs (100 atoms): 2,871 to 3,725 s each on 16 vCPUs (AMD EPYC)."]}